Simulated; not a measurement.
{"formula": "MgGeN2", "space_group": "I-42d", "property": "point defect", "of": {"defect": "Al on Mg's site"}, "method": {"name": "HSE06 supercell at one k-point, with the atoms held where r²SCAN left them after a search in PBEsol, and corrected for its size", "program": "VASP 6.6.1, with our DFT code for the band gap and the permittivities, and pydefect 0.10.1 for the correction"}, "notes": ["Charges from +1 to −1 were calculated, in a supercell of 80 atoms whose images lie 9.8 Å apart. There, at one mean-value k-point, away from Γ, VASP relaxed ten defect structures with PBEsol, and then, with r²SCAN, the best at each charge that the defect held. A relaxation stops, often at its first step in the second functional, once it is predicted to gain under 4 meV more in the first or 8 meV in the second, and that gain is counted. One that runs out of steps may have up to 50 meV left. The size correction (after Kumagai and Oba) uses a static permittivity of 8.3 to 9.7 by axis.", "Only the nearest neighbours are listed, so longer bonds may be left out.", "The remaining notes are on the crystal's structure and ground state.", "The gap in r²SCAN is typically 20 to 30% too narrow, by our tests."], "caution": "Some of these results are doubtful; see the notes after them.", "structure": {"cell": {"a": 4.681, "c": 8.559}, "sites": [["Mg", "4a", 0, 0, 0], ["Ge", "4b", 0, 0, 0.5], ["N", "8d", 0.2889, 0.25, 0.125]], "relaxed_in": "r²SCAN", "starting_structure": "a calculated one from the Alexandria database"}, "values": {"host_band_gap_eV": 3.96, "stable_charges": [1, 0], "transition_levels": [{"charges": "+1/0", "above_valence_band_eV": 3.91, "below_conduction_band_eV": 0.05, "kind": "shallow donor"}]}, "ground_state": {"method": "r²SCAN", "program": "our DFT code", "energy_above_hull_meV_per_atom": 27, "magnetic_order": "none"}, "notes_on_the_results": {"notes": ["VASP then ran HSE06 on two of the defect's structures and on the perfect cell, with the atoms held. Those are the states that were stable in r²SCAN or might become so, and the hybrid hasn't tested any other charge. The valence-band top is the perfect cell's highest level, moved by r²SCAN's step from its k-point to the true top, and the gap of 4.0 eV is HSE06's by our DFT code.", "As the Fermi level rises through the gap, the defect's charge goes from +1 to 0. (+1/0) is shallow: no deeper state of its electron was found, and a hydrogen-like model with a calculated band mass of 0.25 free-electron masses binds it by roughly 0.046 eV. No negative state was found to be stable in the gap.", "Counting from the valence-band top, the study from r²SCAN's energies, in the same gap, has (+1/0) shallow, about 0.046 eV from the conduction-band bottom by a hydrogen-like model.", "At a charge of +1, it has 4 N at 1.93 Å, where Mg had 4 N at 2.08 Å.", "In HSE06 some of the charge is in a band at a charge of 0, so that state is left out.", "At a charge of −1 the extra electrons spread widely from each of the search's usual starting structures that settled in PBEsol, whose conduction band lies too low. So three distorted starting structures were relaxed again at a k-point where that band lies 0.67 eV higher. The lowest structure that kept those electrons localised was relaxed in r²SCAN at the usual k-point, and kept them there too.", "These further numbers aren't settled. A state at a charge of 0 isn't counted, since some of the charge is in a band. If it is counted, then by HSE06's own states, at +1 and 0, (+1/0) lies 0.59 eV inside the conduction band. The energy of so spread an electron depends on the cell. At its one k-point, the perfect crystal's lowest empty level lies 1.01 eV above the conduction-band bottom, and the electron gains up to 0.14 eV by exchange with itself.", "A shallow level's depth isn't the hybrid's own, since the model takes its mass and permittivity from the study in r²SCAN. HSE06 often makes so wide a gap too narrow, by a few tenths of an eV or, in the widest, by over 2 eV, so levels may lie further from one edge or both than is given, and one just inside the true gap may be missed.", "The remaining notes are on the crystal's structure and ground state.", "The crystal lies 27 meV per atom above another structure of this formula, one from the Materials Project in space group Pna2_1."], "on_the_method": {"known_error": "Twenty donors' levels were 0.13 eV from measured ones on average, but the eight deeper than 0.1 eV were 0.3 off and the worst 1.2."}}, "run_times": {"this_property": ["Our DFT code, r²SCAN single point (8 atoms, 5×5×5 k-mesh): 5 s on 4 vCPUs (AMD EPYC).", "Our DFT code, HSE06 single point with band energies (8 atoms, 75 k-points, bands at 2 k-points): 18 s on 16 vCPUs (AMD EPYC).", "Our DFT code, r²SCAN single point with band energies (8 atoms, 6×6×6 k-mesh, bands at 4 k-points): 6 s on 4 vCPUs (AMD EPYC).", "Our DFT code, r²SCAN DFPT Γ-point phonons, permittivity and Born charges with their ground state (8 atoms, 5×5×5 k-mesh, further k-points of its own for the field's response): 35 s on 4 vCPUs (AMD EPYC).", "pydefect, finite-size charge corrections, 17 runs: 2 to 3 s each on 4 vCPUs, summing to 42 s.", "Its runs, timed or not, include those on the perfect crystal, and the semilocal search for the defect's structures."]}}